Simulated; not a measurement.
{"formula": "Sc5Pt4Cu", "space_group": "P4/mmm", "property": "optical response and colour of a metal", "method": {"name": "r²SCAN", "program": "dft", "known_error": "In our tests on 21 metals, its reflectance near 633 nm missed the measured one by 4 percentage points in the median, but by 19 to 28 in copper, TiN and AuAl₂, and in an earlier test by 38 in VN."}, "notes": ["The spectrum is that of independent particles, without local fields or spin–orbit coupling. The free electrons' damping isn't calculated, but taken as 0.1 eV. The transitions between bands are smeared by 0.1 eV, and their lifetimes, which would smooth peaks and dips, are left out.", "A reflectance is a flat surface's at normal incidence, and the colour is that of its mirror reflection in daylight. They and ε are means over polarisations. The film is free-standing and has that mean ε, and the sunlight is AM1.5G. The sphere is far smaller than the wavelength, and a value for a range is a mean over photon energy. The dip is the lowest clear local minimum from 390 to 750 nm, and its place is only rough.", "The lowest plasmon is taken as the first energy at which ε₁ rises through zero with an ε₂ under 2, or under 5 if that zero is sharp. The strongest peak of energy loss can lie far higher. Over 8 eV ε₁ often grazes zero, so the plasmon can be many eV wide, and another zero could have counted. Its energy hasn't been tested against measurement."], "structure": {"cell": {"a": 3.304, "c": 16.082}, "sites": [["Sc", "1a", 0, 0, 0], ["Sc", "2g", 0, 0, 0.2006], ["Sc", "2g", 0, 0, 0.4011], ["Pt", "2h", 0.5, 0.5, 0.0998], ["Pt", "2h", 0.5, 0.5, 0.3002], ["Cu", "1d", 0.5, 0.5, 0.5]], "relaxed_in": "r²SCAN", "starting_structure": "a calculated one from the Alexandria database"}, "values": {"unscreened_plasma_energy_of_free_electrons_eV": 5.79, "least_unscreened_plasma_energy_over_polarisations_eV": 3.38, "polarisation_of_plasmon_and_onset": "across c", "lowest_plasmon_eV": 12.35, "interband_onset_eV": null, "reflectance_percent": {"450 nm": 21, "550 nm": 47, "633 nm": 63, "650 nm": 65}, "permittivity_at_633_nm": {"ε1": -6.5, "ε2": 6.4}, "dip_in_reflectance": {"wavelength_nm": 430, "reflectance_percent": 18}, "interband_ε2": {"0.5 eV": 93, "0.75 eV": 36, "1 eV": 17, "1.25 eV": 13, "1.5 eV": 7.8, "2 eV": 5.7, "3 eV": 3.5, "5 eV": 18}, "plasmonic_quality_−ε1/ε2_at_633_nm": 1.0, "colour_CIELAB": {"L*": 75, "a*": 4, "b*": 32, "C*": 32}, "sunlight_absorbed_by_an_opaque_piece_percent": 35, "daylight_through_a_10_nm_film_percent": 56, "width_of_hyperbolic_range_eV": 0.0, "absorption_of_a_small_sphere_in_water_um2_per_um3": {"400 to 700 nm": 32, "700 to 1350 nm": 5.0}, "mean_interband_ε2_from_800_to_2500_nm": 28}, "ground_state": {"method": "r²SCAN", "program": "dft", "energy_above_hull_meV_per_atom": 27, "magnetic_order": "none"}, "notes_on_the_results": {"notes": ["The free electrons' plasma energy is 5.79 eV (6.7 across c and 3.4 along c). The plasmon is given for light polarised across c, where the crystal conducts best. That polarisation's ε₁ first rises through zero at 2.63 eV, but with an ε₂ of 4.0 that is too damped to count as a plasmon. With such a loss a zero counts only if its width is under a fifth of its energy, and this one's width is 0.94 eV. The lowest zero that is sharp, or has little loss, is the plasmon at 12.35 eV.", "Up to 8 eV, the mean ε₂ of the transitions between bands has a local peak of 19 at 4.9 eV. For light polarised across c, the ε₂ of the transitions between bands is already over 1 at 0.3 eV, the lowest energy that is looked at, so no onset is given. A clear window, in which it stays under 1 just above the plasmon, is looked for only where the plasmon lies under 5 eV.", "At 633 nm, depending on the polarisation, it reflects 62% across c and 66% along c, a contrast of 4 points.", "Between 0.5 and 5 eV, a small sphere of it in water absorbs with its most prominent peak at 2.29 eV, where its cross-section for each volume is 44 μm² per μm³ and ε is −2.1 + 5.2i for the polarisation that absorbs most. The sphere's plasmon needs ε₁ near −3.5 and a small ε₂.", "From 0.3 eV, the lowest energy that is looked at, to 0.50 eV, ε₁ is negative for one polarisation and positive for another. But to count as hyperbolic it has to be larger in size than ε₂ in both, and no such range is 0.05 eV wide. Within that stretch it comes nearest at 0.36 eV, where ε is −362 + 119i across c and 82 + 169i along c."]}, "run_times": {"this_property": ["r²SCAN single point with independent-particle optics (10 atoms, 324 k-points, 162-point k-mesh for the optics, 177 bands, k·p interpolation between the k-points): 1.9 min on 4 vCPUs (AMD EPYC)."]}}